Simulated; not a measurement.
{"formula": "Mg2FeCo3", "space_group": "R-3m", "property": "relaxed structure and formation energy", "method": {"name": "r²SCAN", "program": "dft", "known_error": "On magnetic metals in our tests, it missed measured formation enthalpies by 0.08 eV per atom and volumes by 2% on average. Its competing phases and elements may have used any of our builds. Put on one zero, their energies agreed within 0.13 meV per atom in nine of ten, but about one magnetic run in fifty ended in another state."}, "notes": ["A learned potential took the relaxation's first steps, and DFT finished it. No distortion of lower symmetry was looked for, except any that an order of spins or orbitals brings, so the crystal may be unstable against one.", "The hull is built from a list of measured and predicted phases of these elements, in the same method. Most of those were relaxed by a learned potential and then loosely by DFT, which in a few left the potential's cell as it was.", "In our tests the cohesive energies of 22 transition metals missed by 0.4 eV per atom on average, and a compound carries its elements' errors in proportion.", "The states at the Fermi level are averaged over about 0.1 eV.", "The formation energy is relative to hcp Mg, ferromagnetic bcc Fe and ferromagnetic fcc Co (lower in r²SCAN than its usual form).", "Our list of phases has no other structure of this formula, so none was compared.", "r²SCAN puts the magnetic metals Cr, Fe and Co too low in energy beside many of their compounds, so one that has been made can seem unstable, most of all where that element is among its competing phases. In our tests, the formation energies of CoSb, Co₂P, Zr₂Co, HfCo₂, FeGe, FeSi and Cr₃Si lay about 0.1 to 0.2 eV per atom above measured ones, but those of Pt's alloys with Cr or Fe (CrPt₃, FePt, FePt₃ and Fe₃Pt) lay about as far below.", "r²SCAN can give a metal moments that are too large, or that the real one lacks, and can choose the wrong order."], "values": {"formation_energy_eV_per_atom": 0.026, "energy_above_hull_meV_per_atom": 99, "cohesive_energy_eV_per_atom": 3.69, "band_gap_eV": 0.0, "states_at_fermi_level_per_eV_per_atom": 0.57, "unenhanced_sommerfeld_coefficient_mJ_per_K2_per_mol_of_atoms": 1.34, "density_g_per_cm3": 5.74, "volume_Å3_per_atom": 13.56, "magnetic_order": "ferromagnetic", "kind_of_order_is_decided_in_this_method": true, "net_moment_μB_per_formula_unit": 7.32, "dimensions_of_bonding": 3, "is_polar": false, "nearest_neighbours_Å": {"Co–Co": 2.43, "Fe–Co": 2.43, "Mg–Co": 2.84}, "neighbours": {"Mg": "9 Co (6 at 2.84 and 3 at 2.87 Å), 3 Fe at 2.85 Å and 4 Mg (1 at 2.94 and 3 at 2.99 Å)", "Fe": "6 Co at 2.43 Å and 6 Mg at 2.85 Å [icosahedron]", "Co": "4 Co at 2.43 Å, 2 Fe at 2.43 Å and 6 Mg (4 at 2.84 and 2 at 2.87 Å) [icosahedron]"}, "lowest_mixture_of_other_formulas": [{"formula": "Fe3Co4", "space_group": "I4/mmm", "share_of_atoms": 0.389, "formation_energy_eV_per_atom": -0.189, "structure_is_from": "Alexandria"}, {"formula": "Mg", "share_of_atoms": 0.333}, {"formula": "Co", "share_of_atoms": 0.278}], "energy_above_that_mixture_meV_per_atom": 99}, "structure": {"cell": {"a": 4.862, "c": 11.921}, "sites": [["Mg", "6c", 0, 0, 0.3767], ["Fe", "3a", 0, 0, 0], ["Co", "9d", 0.5, 0, 0.5]], "relaxed_in": "r²SCAN", "before_relaxation": {"source": "a calculated one from the Alexandria database", "space_group": "R-3m", "cell": {"a": 4.877, "c": 11.82}, "sites": [["Mg", "6c", 0, 0, 0.3754], ["Fe", "3a", 0, 0, 0], ["Co", "9d", 0.5, 0, 0.5]]}}, "run_times": {"relaxation_and_ground_state": ["The learned potential PET-OMat, first guess at the structure, which DFT may not use (6 atoms): 6 s on 4 vCPUs (AMD EPYC).", "r²SCAN single point, 8 runs: from 7 s (6 atoms, 8×8×8 k-mesh, light settings) to 30 s (6 atoms, 8×8×8 k-mesh, spin-polarised, light settings) on 4 vCPUs (AMD EPYC), summing to 2.2 min.", "r²SCAN single point, 6 runs (12 atoms, spin-polarised): from 14 s to 32 s (both of those: 256 k-points, light settings) on 16 vCPUs (AMD EPYC), summing to 1.8 min.", "r²SCAN relaxation, 4 runs (spin-polarised): from 13 s (6 atoms, 8×8×8 k-mesh, 6 steps) to 61 s (12 atoms, 256 k-points, 8 steps) on 16 vCPUs (AMD EPYC), summing to 2.1 min.", "r²SCAN single point with band energies (6 atoms, 10×10×10 k-mesh, bands at 288 k-points, spin-polarised): 12 s on 16 vCPUs (AMD EPYC).", "Together these used 75 vCPU-minutes."]}}